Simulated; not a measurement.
{"formula": "MgCo", "space_group": "Fd-3m", "property": "plasma frequency and Fermi velocity", "method": {"name": "r²SCAN", "program": "The DFT code and BoltzTraP2 26.3.1", "known_error": "In our tests on 28 metals, its plasma frequencies missed the measured ones by 13% in the median and were mostly too high, most of all in the magnets Fe and FeSn, at 1.7 and 2.6 times the measured."}, "notes": ["BoltzTraP2 interpolated the bands from 14696 irreducible k-points. The sums over the Fermi surface are at 300 K, without spin–orbit coupling. The plasma frequency is Drude's, unscreened. All electrons are taken to have one mean free path λ, which isn't calculated. Correlations that make electrons heavier are left out.", "These are the figures of the magnetic order that is given, and can change much with that order.", "The remaining notes are on the crystal's structure and ground state.", "r²SCAN puts the magnetic metals Cr, Fe and Co too low in energy beside many of their compounds, so one that has been made can seem unstable, most of all where that element is among its competing phases.", "r²SCAN can give a metal moments that are too large, or that the real one lacks, and can choose the wrong order."], "values": {"plasma_frequency_eV": 4.68, "rms_fermi_velocity_1e5_m_per_s": 4.1, "resistivity_times_mean_free_path_1e-16_ohm_m2": 14.6, "spin_polarisation_of_current_percent": 90}, "structure": {"origin_choice": 2, "cell": {"a": 11.351}, "sites": [["Mg", "48f", 0.4256, 0.125, 0.125], ["Co", "16c", 0, 0, 0], ["Co", "32e", 0.2016, 0.2016, 0.2016]], "relaxed_in": "r²SCAN", "starting_structure": "a calculated one from the Materials Project"}, "ground_state": {"method": "r²SCAN", "program": "dft", "energy_above_hull_meV_per_atom": 42, "magnetic_order": "ferromagnetic"}, "notes_on_the_results": {"notes": ["The mean plasma frequency is 4.56 eV for the majority spin and 1.03 eV for the minority spin, which add in squares. In these sums the two spins have 0.18 and 0.57 states per eV and atom, with root-mean-square velocities of 8.10 and 1.04 × 10⁵ m/s. With one relaxation time, the current's spin polarisation is 90%, in favour of the majority spin."]}, "run_times": {"this_property": ["r²SCAN single point with band energies, 117 runs (24 atoms, 6×6×6 k-mesh, spin-polarised): from 22 s (bands at 16 k-points) to 3.0 min (bands at 272 k-points) on 16 vCPUs, summing to 2.3 h.", "BoltzTraP2, band interpolation and Boltzmann transport, 7 runs (24 atoms): from 18 s (26 bands, 16 irreducible k-points) to 2.8 min (27 bands, 2,600 irreducible k-points) on 4 vCPUs (Intel Xeon), summing to 5.8 min.", "BoltzTraP2, band interpolation and Boltzmann transport, 2 runs (24 atoms, 27 bands): 15 min (7,140 irreducible k-points) and 53 min (14,696 irreducible k-points) on 32 vCPUs (AMD EPYC).", "Together these used 73 vCPU-hours."]}}